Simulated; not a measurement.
{"material": "amorphous Cu₆₉Hf₃₁", "family": "amorphous metals", "design": {"base": "Cu", "second": "Hf", "second_percent": 31, "third": null, "third_percent": 0, "fourth": null, "fourth_percent": 0}, "nominal_atomic_percent": {"Cu": 69.0, "Hf": 31.0}, "method": "One cell of this glass, which learned potentials quenched from the melt and DFT then relaxed. One cell's values scatter about the glass's. So fast a quench leaves more disorder than a real glass has, and the composition may really crystallise or unmix. VASP then calculated the cells in r²SCAN at one k-point, without spin. A cell counts as relaxed if no force is over 0.15 eV/Å. For the moduli, our DFT code relaxed the atoms of this cell further, to a tolerance of 0.01 eV/Å, in r²SCAN at one k-point, at VASP's volume and with spin treated as in VASP. Atoms moved by up to 0.64 Å, so the moduli are of a slightly different structure from the other values'. Our DFT code then relaxed the atoms again under each of six strains, at ±1%. A cell gives no moduli if an atom then moves by over 0.15 Å. One k-point is coarse for a metal, so a finer mesh could move the moduli either way. The moduli are Voigt's averages, an upper bound. Neighbours are counted within the mean of their solid-angle shells, and their means are over the atoms. The mean bond length averages each kind of bond's median. The formation energy is from the elements' crystals and molecules, whose runs had their own cutoff and k-meshes, with no correction.", "check_against_measurements": {"summary": "Against measurements on amorphous metals, this method's mean error, and its root-mean-square error in a change, were: density 3% high and 9% (31 cases); Young's modulus 9% low and 17% (58 cases, and 2 with no value). Over amorphous materials of all sorts, they were 1% high and 2% for 50 bond lengths, and 1% high and 13% for 53 coordination numbers. No formation energy or thermal conductivity was compared. Magnetisations were compared almost only for alloys rich in Fe, Co and Ni. The spins start parallel, so a dilute alloy can keep a moment here and really be no ferromagnet, as Co₄₅Y₅₅ did, with 0.12 T. Moduli for which DFT relaxed the atoms under strain, as here, weren't compared with measurements. In those that were, a learned potential proposed how the atoms shift, which relaxes them less fully, and so gives stiffer values. So this record's method is probably further below measured moduli, on average, than that comparison shows.", "properties": {"density": {"bar": "missed, with an error in a change of 9%, against a bar of 5.5% and 80% for predicting no change", "least_change_taken_as_resolved": "10%"}, "Young's modulus": {"bar": "unchecked", "least_change_taken_as_resolved": "22%"}}}, "known_limit": "The mean bond length averages each kind of bond's median length, by their numbers. So it isn't a true mean, and can't show a tail of long bonds.", "atoms_in_the_cell": {"Cu": 70, "Hf": 31}, "density_g_per_cm3": 11.171, "youngs_modulus_gpa": 89.66, "mean_coordination": 11.941, "mean_bond_length_angstrom": 2.732, "formation_energy_ev_per_atom": -0.062, "bulk_modulus_gpa": 146.314, "shear_modulus_gpa": 32.07, "failures": [], "structure_from_the_learned_potential": {"cubic_cell_side_angstrom": 11.411, "positions_angstrom": {"Cu": [[6.276, 3.846, 5.299], [1.504, 4.94, 9.12], [11.103, 9.282, 3.957], [6.803, 1.93, 7.257], [1.09, 0.261, 5.088], [1.761, 7.643, 4.156], [1.234, 9.86, 10.856], [9.776, 8.282, 5.802], [1.186, 2.401, 1.936], [5.791, 4.205, 0.881], [4.729, 0.732, 8.0], [3.069, 1.209, 3.333], [7.104, 8.102, 6.416], [1.092, 6.23, 0.134], [11.001, 6.695, 4.356], [2.987, 3.814, 2.551], [10.056, 0.098, 4.29], [10.514, 10.581, 6.408], [11.159, 9.695, 8.855], [7.805, 11.094, 0.231], [0.622, 3.137, 7.413], [8.514, 7.078, 10.795], [4.696, 3.056, 7.113], [10.69, 4.31, 5.504], [9.273, 4.218, 1.376], [11.193, 2.26, 9.576], [7.51, 1.231, 3.822], [6.617, 4.392, 7.723], [9.328, 5.219, 3.56], [8.548, 9.81, 7.472], [8.803, 9.465, 10.05], [5.268, 9.335, 5.054], [2.576, 5.444, 4.466], [7.824, 4.278, 10.792], [8.358, 5.583, 8.788], [3.154, 6.779, 8.263], [10.184, 6.626, 1.379], [8.424, 0.617, 6.184], [7.285, 8.049, 8.804], [0.877, 7.243, 9.267], [2.157, 9.112, 8.355], [10.789, 8.172, 10.929], [6.734, 6.793, 4.367], [2.798, 6.465, 2.048], [1.048, 9.281, 6.094], [5.591, 0.411, 11.249], [10.626, 1.717, 6.047], [6.409, 8.471, 2.633], [1.165, 3.526, 11.256], [10.512, 2.282, 0.65], [5.352, 2.455, 2.983], [3.23, 8.167, 6.118], [4.167, 4.757, 8.727], [4.031, 8.738, 1.808], [9.157, 0.329, 2.075], [8.693, 1.92, 10.259], [7.422, 3.84, 3.156], [4.221, 7.535, 3.899], [8.446, 3.009, 5.424], [2.873, 10.757, 1.225], [1.441, 0.985, 11.091], [6.362, 10.653, 6.722], [2.785, 1.667, 6.458], [9.76, 0.486, 8.351], [5.067, 6.732, 0.995], [8.918, 7.637, 3.571], [3.315, 10.627, 6.654], [10.706, 5.186, 7.882], [3.92, 3.366, 4.843], [2.638, 4.374, 6.781]], "Hf": [[9.12, 9.152, 1.461], [9.99, 2.556, 3.337], [3.214, 7.883, 10.707], [9.845, 7.607, 8.329], [7.868, 9.954, 4.513], [8.499, 5.787, 6.063], [7.374, 2.134, 1.146], [0.484, 11.397, 2.318], [10.403, 11.334, 10.913], [10.424, 4.965, 10.524], [3.408, 4.827, 11.323], [1.086, 6.531, 6.571], [4.914, 8.866, 8.144], [1.359, 2.896, 4.662], [9.143, 3.099, 7.963], [5.582, 11.016, 2.345], [1.085, 0.268, 7.899], [4.91, 6.026, 6.317], [0.509, 4.963, 2.452], [2.711, 2.543, 9.136], [2.868, 10.035, 4.004], [5.142, 0.953, 5.219], [5.98, 6.132, 9.936], [7.103, 11.362, 9.117], [0.972, 8.406, 1.728], [3.513, 10.973, 9.986], [3.761, 1.957, 0.798], [7.549, 6.205, 1.648], [5.752, 2.801, 9.784], [5.026, 5.169, 3.22], [6.139, 9.001, 11.168]]}}, "structure_relaxed_by_dft": {"cubic_cell_side_angstrom": 11.406, "positions_angstrom": {"Cu": [[6.284, 3.863, 5.32], [1.495, 4.877, 9.133], [11.098, 9.21, 3.819], [6.802, 1.924, 7.222], [1.094, 0.327, 5.01], [1.718, 7.635, 4.084], [1.142, 9.84, 10.764], [9.798, 8.31, 5.781], [1.242, 2.369, 2.005], [5.774, 4.225, 0.925], [4.792, 0.699, 8.099], [3.076, 1.221, 3.391], [7.204, 8.157, 6.486], [1.119, 6.198, 0.13], [10.948, 6.685, 4.236], [3.047, 3.812, 2.573], [9.991, 0.017, 4.224], [10.554, 10.63, 6.361], [11.049, 9.708, 8.818], [7.695, 11.016, 0.335], [0.65, 3.134, 7.394], [8.5, 7.023, 10.819], [4.68, 3.022, 7.16], [10.64, 4.264, 5.506], [9.294, 4.113, 1.354], [11.248, 2.317, 9.566], [7.526, 1.19, 3.773], [6.606, 4.375, 7.693], [9.325, 5.132, 3.539], [8.658, 9.87, 7.545], [8.716, 9.399, 10.137], [5.228, 9.327, 5.184], [2.636, 5.491, 4.495], [7.794, 4.372, 10.823], [8.293, 5.591, 8.763], [3.059, 6.719, 8.197], [10.179, 6.607, 1.423], [8.42, 0.59, 6.153], [7.22, 8.091, 8.853], [0.778, 7.161, 9.234], [2.036, 9.037, 8.278], [10.75, 8.145, 10.939], [6.638, 6.96, 4.443], [2.827, 6.412, 2.061], [1.026, 9.291, 5.983], [5.526, 0.407, 11.066], [10.637, 1.716, 6.003], [6.381, 8.478, 2.567], [1.207, 3.518, 11.301], [10.65, 2.23, 0.679], [5.327, 2.42, 3.019], [3.16, 8.123, 6.091], [4.159, 4.758, 8.749], [3.961, 8.703, 1.807], [9.203, 0.388, 1.975], [8.821, 2.124, 10.36], [7.416, 3.758, 3.13], [4.229, 7.543, 3.915], [8.437, 2.985, 5.374], [2.853, 10.694, 1.143], [1.41, 0.967, 11.133], [6.421, 10.619, 6.854], [2.804, 1.643, 6.458], [9.841, 0.626, 8.28], [5.086, 6.757, 0.988], [8.826, 7.604, 3.604], [3.297, 10.609, 6.684], [10.679, 5.166, 7.905], [3.962, 3.36, 4.891], [2.66, 4.432, 6.798]], "Hf": [[9.169, 9.134, 1.523], [10.071, 2.52, 3.356], [3.183, 7.83, 10.614], [9.777, 7.586, 8.307], [7.748, 9.944, 4.498], [8.481, 5.817, 6.02], [7.271, 2.125, 1.107], [0.472, 11.33, 2.302], [10.319, 11.337, 10.856], [10.413, 5.011, 10.54], [3.435, 4.824, 11.316], [0.953, 6.56, 6.497], [4.825, 8.842, 8.083], [1.413, 3.001, 4.699], [9.08, 3.135, 7.946], [5.499, 11.002, 2.286], [1.095, 0.253, 7.913], [4.966, 6.054, 6.343], [0.538, 4.932, 2.445], [2.726, 2.494, 9.172], [2.886, 10.037, 4.028], [5.184, 0.876, 5.228], [5.948, 6.169, 9.968], [7.315, 0.131, 9.16], [1.1, 8.41, 1.633], [3.395, 10.881, 9.934], [3.778, 1.949, 0.821], [7.562, 6.14, 1.683], [5.787, 2.86, 9.767], [5.075, 5.17, 3.274], [6.014, 9.038, 11.124]]}}, "run_times": ["tight r²SCAN relaxation in our DFT code, 6 runs (99 to 101 atoms): 44 to 73 s each on 16 vCPUs (AMD EPYC, Intel Xeon).", "r²SCAN relaxations in our DFT code at a strain of each sign, 26 runs (99 to 101 atoms): 65 to 309 s each on 16 vCPUs (AMD EPYC, Intel Xeon)."]}